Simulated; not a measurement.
{"formula": "NiTa8C4S8", "space_group": "R-3m", "property": "relaxed structure and formation energy", "method": {"name": "r²SCAN", "program": "dft", "known_error": "On magnetic metals in our tests, it missed measured formation enthalpies by 0.08 eV per atom and volumes by 2% on average. Its competing phases and elements may have used any of our builds. Put on one zero, their energies agreed within 0.13 meV per atom in nine of ten, but about one magnetic run in fifty ended in another state."}, "notes": ["A learned potential took the relaxation's first steps, and DFT finished it. No distortion of lower symmetry was looked for, except any that an order of spins or orbitals brings, so the crystal may be unstable against one.", "The values with spin–orbit coupling rest on a further run, with no atom moved and the spins started along c. All the others leave it out.", "The hull is built from a list of measured and predicted phases of these elements, in the same method. Most of those were relaxed by a learned potential and then loosely by DFT, which in a few left the potential's cell as it was.", "In our tests the cohesive energies of 22 transition metals missed by 0.4 eV per atom on average, and a compound carries its elements' errors in proportion.", "The states at the Fermi level are averaged over about 0.1 eV.", "A label such as Ta1 counts that element's sites, in the structure's order.", "Our list of phases has no other structure of this formula, so none was compared.", "The relaxed crystal is itself among the listed phases, one from the Materials Project.", "r²SCAN can give a metal moments that are too large, or that the real one lacks, and can choose the wrong order."], "values": {"formation_energy_eV_per_atom": -1.007, "energy_above_hull_meV_per_atom": 18, "cohesive_energy_eV_per_atom": 6.84, "band_gap_eV": 0.0, "states_at_fermi_level_per_eV_per_atom": 0.21, "unenhanced_sommerfeld_coefficient_mJ_per_K2_per_mol_of_atoms": 0.5, "density_g_per_cm3": 9.35, "volume_Å3_per_atom": 15.31, "magnetic_order": "ferromagnetic", "kind_of_order_is_decided_in_this_method": true, "net_moment_μB_per_formula_unit": 1.66, "formation_energy_with_spin_orbit_eV_per_atom": -1.001, "band_gap_with_spin_orbit_eV": 0.0, "states_at_fermi_level_with_spin_orbit_per_eV_per_atom": 0.21, "dimensions_of_bonding": 3, "is_polar": false, "nearest_neighbours_Å": {"Ta–C": 2.21, "Ni–S": 2.41, "Ta–S": 2.48}, "neighbours": {"Ni": "6 S at 2.41 Å and 2 Ta at 3.12 Å [NiS₆ octahedron, angles 86 to 94°]", "Ta1": "3 C at 2.22 Å, 3 S at 2.52 Å, 3 Ta at 2.96 Å and 1 Ni at 3.12 Å [TaC₃S₃ octahedron, angles 82 to 96°]", "Ta2": "3 C (2 at 2.21 and 1 at 2.26 Å), 3 S (1 at 2.48 and 2 at 2.52 Å) and 3 Ta (1 at 2.96 and 2 at 3.02 Å) [TaC₃S₃ octahedron, angles 82 to 97°]", "C1": "6 Ta at 2.26 Å", "C2": "6 Ta (4 at 2.21 and 2 at 2.22 Å)", "S1": "3 Ta at 2.48 Å", "S2": "1 Ni at 2.41 Å and 3 Ta at 2.52 Å"}, "lowest_mixture_of_other_formulas": [{"formula": "Ta2CS2", "space_group": "P3m1", "share_of_atoms": 0.952, "formation_energy_eV_per_atom": -1.077, "structure_is_from": "our own calculations"}, {"formula": "Ni", "share_of_atoms": 0.048}], "energy_above_that_mixture_meV_per_atom": 18}, "structure": {"cell": {"a": 6.609, "c": 25.504}, "sites": [["Ni", "3a", 0, 0, 0], ["Ta", "6c", 0, 0, 0.1221], ["Ta", "18h", 0.1632, 0.8368, 0.2119], ["C", "3b", 0, 0, 0.5], ["C", "9d", 0.5, 0, 0.5], ["S", "6c", 0, 0, 0.2757], ["S", "18h", 0.1664, 0.8336, 0.6087]], "relaxed_in": "r²SCAN", "before_relaxation": {"source": "a calculated one from the Materials Project", "space_group": "R-3m", "cell": {"a": 6.583, "c": 25.685}, "sites": [["Ni", "3a", 0, 0, 0], ["Ta", "6c", 0, 0, 0.1216], ["Ta", "18h", 0.1658, 0.8342, 0.2122], ["C", "3b", 0, 0, 0.5], ["C", "9d", 0.5, 0, 0.5], ["S", "6c", 0, 0, 0.2753], ["S", "18h", 0.166, 0.834, 0.6097]]}}, "notes_on_the_results": {"notes": ["Through its 6 S, Ni shares faces with 2 Ta, and corners with 12 Ta. Through its 3 C and 3 S, Ta1 shares a face with 1 Ni, edges with 9 Ta, and corners with 3 Ta (Ta–C–Ta 180°). Through its 3 C and 3 S, Ta2 shares edges with 9 Ta, and corners with 2 Ni and 3 Ta (Ta–C–Ta 180°).", "The formation energy is relative to ferromagnetic fcc Ni, bcc Ta, graphite and orthorhombic S₈."]}, "run_times": {"relaxation_and_ground_state": ["The learned potential PET-OMat, first guess at the structure, which DFT may not use (21 atoms): 15 s on 4 vCPUs (AMD EPYC).", "r²SCAN single point (21 atoms, 36 k-points, spin-polarised): 14 s on 4 vCPUs (AMD EPYC).", "r²SCAN single point, 11 runs: from 6 s (21 atoms, 196 k-points, light settings) to 1.8 min (84 atoms, 64 k-points, spin-polarised, light settings) on 16 vCPUs (AMD EPYC), summing to 5.7 min.", "r²SCAN relaxation (21 atoms, 196 k-points, spin-polarised, 8 steps): 37 s on 16 vCPUs (AMD EPYC).", "r²SCAN single point with band energies (21 atoms, 338 k-points, bands at 90 k-points, spin-polarised): 39 s on 16 vCPUs (AMD EPYC).", "r²SCAN single point with density of states (21 atoms, 108 k-points, 864-point k-mesh for the density of states, spin-polarised): 26 s on 16 vCPUs (AMD EPYC).", "r²SCAN+SOC single point with density of states (21 atoms, 108 k-points, 864-point k-mesh for the density of states): 72 s on 16 vCPUs (AMD EPYC).", "Together these used 2.3 vCPU-hours."]}}